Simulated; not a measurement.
{"formula": "V3Si", "space_group": "Pm-3n", "property": "the elastic constants, and the bulk, shear and Young's moduli", "method": {"name": "small strains, starting from the crystal as relaxed in BLYP", "program": "our DFT code", "run_in": "BLYP", "as_run": ["Our DFT code strained the relaxed crystal, in BLYP."], "in_general": "The cell is strained slightly along each independent direction, its atoms are relaxed, and the elastic constants are read from the stresses, in the ground state's own method and magnetic order. The moduli are Hill's means for a dense polycrystal at 0 K. They say how a perfect crystal gives at first, and nothing of when it yields or breaks. Our DFT code, VASP or ABINIT gives the forces and stresses, and our own scripts fit the constants to them. Outside our DFT code they also relax the atoms, and they correct VASP's stress for its cutoff."}, "notes": ["Our DFT code strained the relaxed crystal, in BLYP."], "values": {"bulk_modulus_in_GPa": 177, "shear_modulus_in_GPa": 32, "Young's_modulus_in_GPa": 92}, "structure": {"cell": {"a": 4.754}, "sites": [["V", "6c", 0.25, 0, 0.5], ["Si", "2a", 0, 0, 0]], "relaxed_in": "BLYP", "starting_structure": "a measured one from the Crystallography Open Database"}, "notes_on_the_results": {"notes": ["Elastic constants in GPa (atoms relaxed under strains of about 2%): C₁₁ = 199, C₁₂ = 166, C₄₄ = 50.5.", "A polycrystal, by Hill's mean: bulk modulus 177 GPa, shear modulus 32.4 GPa, Young's modulus 91.7 GPa, Poisson's ratio 0.41."]}, "run_times": {"this_calculation": ["Our DFT code, BLYP relaxation in a fixed cell for the elastic constants, 2 runs (8 atoms, 14×14×14 k-mesh): 41 s (6 steps) and 85 s (7 steps) on 16 vCPUs."]}}